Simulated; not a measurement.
{"step": "NH2N* → NHN* + H*", "face": "W(110)", "about": "Part of a network of reactions for the thermal atomic layer deposition of W on itself. The slab was cut from the crystal at rev-vdW-DF2's lattice (a = 3.172 Å), and is 6.7 Å thick, with its lowest 50% of atoms held. In rev-vdW-DF2's tests of this slab with Cl, CO and an adatom, a finer k-mesh than the energies' moved an energy of adsorption by up to 0.04 eV (2.1%), a wider cell (where the site was the same) by 0.010 eV (0.5%), and more held layers by 0.02 eV (0.8%), where the percentages are of those energies' mean size.", "method": "Plane-wave PAW DFT in our DFT code. rev-vdW-DF2 made the structures and vibrations, from starts that learned potentials proposed, and r²SCAN+rVV10, optB88-vdW and RPBE are single points on those structures. optB88-vdW is close kin to rev-vdW-DF2, so their agreement shows little, and RPBE has no dispersion, so it binds large fragments too weakly. A star marks what is adsorbed. Each fragment is alone in its cell on a clean face, where a film that grows is crowded and rough. Energies are electronic, with no zero-point energy unless they say so. The slab is W64, with its lowest 32 atoms held, in a cell of 1.14 nm² by 22.5 Å, with a dipole correction. Its k-mesh is 3×3 for structures and 3×3 for energies, which are extrapolated from a Gaussian smearing of 0.2 eV. Each energy had a search for lower electronic states. rev-vdW-DF2's also tested for a magnet, and the other methods have spin only where it found one. Wavenumbers are with the slab held still, so by the reduced mass the stretch of a bond to one of its atoms is too low, by up to about half where that atom is much the lighter. Reactants and products are each at their lowest found, and apart, from runs that aren't among those timed here. Atoms count as bonded within 1.22 times the sum of their covalent radii plus 0.1 Å, and hollows of different stacking aren't told apart.", "search": "The learned potential PET-MAD began 18 scans and 40 guesses with the bonds half made, and refined the lowest, which it also tried at 24 other places. Another learned potential climbed from 32 copies of the lowest tops. DFT tried 3 of the lowest paths, and a lower one may exist. Moves between sites and conformers are taken to be faster than the step. One calculator jumped between all these structures, which is the likely cause of any warning on its trajectory's energy.", "known_errors": ["Against 15 barriers of small molecules on Ru, Rh, Ir and NiAl, derived from measurements (three are those of functionals that match molecular beams, one of them RPBE), the mean absolute error was 0.41 eV (46% of the mean size) in rev-vdW-DF2, 0.50 (55%) in r²SCAN+rVV10, 0.35 (39%) in optB88-vdW and 0.16 (18%) in RPBE. On average rev-vdW-DF2 put the 7 from the gas 0.56 eV (77%) too low, the 5 splittings on the surface 0.29 eV (31%) too low and the 3 recombinations 0.28 eV (22%) too high. In rev-vdW-DF2, 29 differences between them of over 0.2 eV (0.87 on average) were 58% off, and 86% had the right sign. So rev-vdW-DF2 missed our pass mark (0.2 eV and 25%, with differences under 50% off and 85% right in sign). RPBE met it. Trends between faces are barely tested. No measured case had a halogen, a precursor or a large ligand, or was on Mo or a silicide.", "A random 162 steps were searched again on PET-MAD alone, about three times as hard and from another seed. In rev-vdW-DF2 its top was over 0.1 eV lower (about 14% of a typical barrier) in 24, and that much higher in 11. Only 10 of the lower ones were converged saddles that lead to the products, and those were at most 0.5 eV lower.", "As a test of the program alone, VASP made r²SCAN+rVV10 single points on the same structures for 1099 steps of smaller fragments without spin. Its barriers differed from our DFT code's by a mean 0.004 eV (0.6% of their mean size), and by at most 0.03."], "outcome": "The top is a saddle that was converged on DFT's forces, with a negative curvature along its mode. DFT relaxations from its two sides gave the structures before and after it. Those could stop at 0.05 eV/Å, so either may be a shelf and no true minimum.", "top_above_the_reactants_eV": {"rev-vdW-DF2": 1.13, "r²SCAN+rVV10": 1.19, "optB88-vdW": 1.17, "RPBE": 1.13, "range": "0.06 eV, 5% of their mean size (0.06 eV without RPBE)"}, "reaction_energy_eV": {"rev-vdW-DF2": -0.64, "r²SCAN+rVV10": -0.77, "optB88-vdW": -0.6, "RPBE": -0.56, "range": "0.21 eV, 33% of their mean size (0.17 eV without RPBE)", "signs": "agree"}, "rates": {"about": "By transition-state theory, at kT/h over the highest in free energy of the top and the two sides, with no tunnelling, diffusion or count of equivalent paths. Where two fragments meet, a constant is per site, and is to be multiplied by both coverages. The adsorbate's atoms vibrate harmonically on a rigid slab, with imaginary modes and those under 50 cm⁻¹ raised to that, which understates the entropy of what is loosely bound.", "°C": [200, 300, 400], "forward": {"rev-vdW-DF2_zero_point_change_to_the_top_eV": -0.22, "rev-vdW-DF2_prefactor_over_the_top_at_300_°C_per_s": "9.9e+12", "log10_rate_constant_per_s": {"rev-vdW-DF2": [3.2, 5.0, 6.3], "r²SCAN+rVV10": [2.6, 4.5, 5.8], "optB88-vdW": [2.8, 4.6, 5.9], "RPBE": [3.2, 5.0, 6.3], "range": [0.6, 0.5, 0.5], "range_without_RPBE": [0.6, 0.5, 0.5]}}, "backward": {"rev-vdW-DF2_zero_point_change_to_the_top_eV": -0.04, "rev-vdW-DF2_prefactor_over_the_top_at_300_°C_per_s": "1.2e+13", "log10_rate_constant_per_s": {"rev-vdW-DF2": [-5.4, -2.1, 0.2], "r²SCAN+rVV10": [-7.5, -3.8, -1.3], "optB88-vdW": [-5.5, -2.2, 0.1], "RPBE": [-4.6, -1.4, 0.8], "range": [2.9, 2.4, 2.1], "range_without_RPBE": [2.1, 1.7, 1.5]}}}, "in_rev-vdW-DF2": {"apart": {"NH2N*": "N to 3 W; N to 1 W", "H*": "H to 3 W", "NHN*": "N to 3 W; N to 2 W"}, "along_the_path": {"before": {"eV_against_the_top_on_the_structures_mesh": -1.13, "parting_N2–H3_Å": 1.03, "bonded": "N to 3 W; N to 1 W"}, "top": {"eV_against_the_top_on_the_structures_mesh": 0.0, "parting_N2–H3_Å": 1.42, "bonded": "N to 3 W; N to 1 W; H to 1 W"}, "after": {"eV_against_the_top_on_the_structures_mesh": -1.67, "parting_N2–H3_Å": 3.13, "bonded": "N to 3 W; N to 2 W; H to 3 W"}}, "at_the_top": {"bonds_to_the_slab_Å": {"N1–W(s)": [2.04, 2.07, 2.23], "N2–W(s)": [2.28], "H3–W(s)": [1.94]}, "own_bonds_Å": {"N1–N2": 1.38, "N2–H4": 1.04}, "bader_charge_e": -1.12, "bader_charges_e": {"N1": -0.9, "N2": -0.6, "H3": 0.02, "H4": 0.37}, "work_function_eV": {"clean": 5.02, "with_it": 4.89}, "d_band_centre_of_the_bonded_atoms_when_clean_eV": 0.0, "largest_move_of_a_slab_atom_Å": 0.12, "wavenumbers_cm-1": "1392i 225 259 374 417 480 644 762 1029 1260 1384 3207", "structure_Å": "N1 0.00 0.00 1.32; N2 -0.33 -1.01 2.20; H3 -1.46 -1.65 1.62; H4 0.51 -1.45 2.62; W(s) 1.50 0.72 0.09; W(s) -0.31 -1.82 0.06; W(s) -1.32 0.87 0.03"}}, "run_times": ["a search for a fragment's poses with the learned potential PET-MAD (68 atoms): 80 s on 16 vCPUs (Intel Xeon).", "a search for a step's saddles with the learned potential PET-MAD (68 atoms): 518 s on 16 vCPUs (AMD EPYC).", "rev-vdW-DF2 search for a saddle and its ends in our DFT code, with the learned potential PET-MAD choosing the steps, 2 runs (68 atoms): 874 to 1,994 s each on 16 vCPUs (AMD EPYC, Intel Xeon).", "rev-vdW-DF2 relaxation of a slab in our DFT code (64 atoms): 78 s on 16 vCPUs (Intel Xeon).", "rev-vdW-DF2 single point on a slab in our DFT code, with a search for lower electronic states, 3 runs (64 to 68 atoms): 35 to 345 s each on 16 vCPUs (AMD EPYC).", "r²SCAN+rVV10 single point on a slab in our DFT code, with a search for lower electronic states, 2 runs (64 to 68 atoms): 107 to 196 s each on 16 vCPUs (AMD EPYC, Intel Xeon).", "optB88-vdW single point on a slab in our DFT code, with a search for lower electronic states, 2 runs (64 to 68 atoms): 44 to 75 s each on 16 vCPUs (AMD EPYC).", "RPBE single point on a slab in our DFT code, with a search for lower electronic states, 2 runs (64 to 68 atoms): 36 to 132 s each on 16 vCPUs (AMD EPYC, Intel Xeon).", "searches for saddles and their ends with a learned potential, and not DFT (68 atoms): 15 s on one shared H100.", "rev-vdW-DF2 force constants of an adsorbate by finite differences in our DFT code (68 atoms): 829 s on 16 vCPUs (Intel Xeon)."]}